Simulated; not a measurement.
{"formula": "CaLaMnSnO6", "space_group": "P1", "property": "Bader charges", "method": {"name": "r²SCAN+U (U = 1.7 eV on Mn), with Bader's analysis of the density", "program": "our DFT code", "known_error": "In our tests on over 100 crystals, our DFT code's and VASP's mean charges of an element differed by 0.01 e in the median, and by about 0.3 e at most, in perchlorates, where our DFT code's match a calculation with all the electrons."}, "notes": ["A Bader charge is not an oxidation state: in a salt it's usually smaller, and in an alloy it also counts how the atoms share the space.", "Our own script averages the atoms' charges, and gives any maximum of the density on a bond between two like atoms of a non-metal or metalloid to those atoms.", "The values leave out spin–orbit coupling.", "The remaining notes are on the crystal's structure and ground state.", "In our tests on oxides, the gap in r²SCAN with a U missed measured ones by 0.5 eV on average, and was about as often too wide as too narrow.", "r²SCAN+U can choose the wrong magnetic order, or give one to a crystal that really has none.", "With a U, an order of the d orbitals can distort a crystal far more than it really does."], "caution": "The crystal's structure or ground state is in some doubt; see the notes after the results.", "structure": {"cell": {"a": 5.617, "b": 5.745, "c": 7.746, "alpha": 89.4, "beta": 89.52, "gamma": 86.14}, "sites": [["Ca", "1a", 0, 0, 0], ["Ca", "1a", 0.4891, 0.6028, 0.4982], ["La", "1a", 0.0069, 0.0951, 0.5012], ["La", "1a", 0.5189, 0.509, 0.0011], ["Mn", "1a", 0.0059, 0.5537, 0.2522], ["Mn", "1a", 0.5034, 0.0508, 0.7513], ["Sn", "1a", 0.0071, 0.5519, 0.7503], ["Sn", "1a", 0.5038, 0.0496, 0.2492], ["O", "1a", 0.0918, 0.5827, 0.0099], ["O", "1a", 0.2028, 0.8294, 0.7036], ["O", "1a", 0.2211, 0.8563, 0.2945], ["O", "1a", 0.2945, 0.3574, 0.2977], ["O", "1a", 0.314, 0.3401, 0.6999], ["O", "1a", 0.409, 0.0797, 0.9912], ["O", "1a", 0.589, 0.0175, 0.5094], ["O", "1a", 0.7061, 0.7706, 0.8011], ["O", "1a", 0.7149, 0.7445, 0.2088], ["O", "1a", 0.7893, 0.2393, 0.2022], ["O", "1a", 0.8164, 0.2696, 0.8008], ["O", "1a", 0.9098, 0.5251, 0.4929]], "relaxed_in": "r²SCAN+U (U = 1.7 eV on Mn)", "starting_structure": "a calculated one from the Alexandria database"}, "values": {"mean_charges_e": {"Ca": 1.61, "La": 2.16, "Mn": 1.84, "Sn": 2.53, "O": -1.36}, "mean_basin_volumes_Å3": {"Ca": 11.8, "La": 17.5, "Mn": 7.9, "Sn": 9.6, "O": 13.0}}, "ground_state": {"method": "r²SCAN+U", "program": "our DFT code", "energy_above_hull_meV_per_atom": 40, "magnetic_order": "ferromagnetic", "kind_of_order_is_decided_in_this_method": false}, "notes_on_the_results": {"notes": ["The remaining notes are on the crystal's structure and ground state.", "The crystal's relaxation began in space group Pc with 20 atoms in the primitive cell, and didn't keep that symmetry.", "The magnetic order is undecided, since an order that lay near or below parallel spins in rougher runs has no final run on this structure.", "The gap depends on the magnetic order: on the k-points of the final runs in r²SCAN+U, an order with opposed spins at +1.9 meV per Mn has a gap about 0.6 eV wider than the given order's."]}, "run_times": {"this_property": ["Our DFT code, r²SCAN+U single point with Bader charges (40 atoms, 96 k-points, spin-polarised): 5.1 min on 16 vCPUs (AMD EPYC)."]}}